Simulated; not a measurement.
{"formula": "Ca2Pt2Cd", "space_group": "Immm", "property": "relaxed structure and formation energy", "method": {"name": "r²SCAN", "program": "our DFT code", "known_error": "On alloys and other crystals with few anions or none in our tests, it missed measured formation enthalpies by 0.05 eV per atom and volumes by 1.5% on average. Its competing phases and elements may have used one too. Put on one zero, their energies agreed within 0.13 meV per atom in nine of ten, but about one magnetic run in fifty ended in another state."}, "notes": ["A learned potential took the relaxation's first steps, and DFT finished it. No distortion of lower symmetry was looked for, except any that an order of spins or orbitals brings, so the crystal may be unstable against one.", "The values with spin–orbit coupling rest on a further run, with no atom moved. All the others leave it out. In our tests on six compounds, our DFT code and VASP differed by 0.01 eV per atom on average in the coupling's effect on the formation energy.", "The hull is built from a list of measured and predicted phases of these elements, in the same method. Most of those were relaxed by a learned potential and then loosely by DFT, which in a few left the potential's cell as it was.", "In our tests the cohesive energies of 22 transition metals missed by 0.4 eV per atom on average, and a compound carries its elements' errors in proportion.", "The states at the Fermi level are averaged over about 0.1 eV.", "The formation energy is relative to fcc Ca, fcc Pt and hcp Cd.", "Our list of phases has no other structure of this formula, so none was compared."], "structure": {"cell": {"a": 4.442, "b": 5.88, "c": 8.524}, "sites": [["Ca", "4i", 0, 0, 0.2987], ["Pt", "4g", 0, 0.2745, 0], ["Cd", "2b", 0, 0.5, 0.5]], "relaxed_in": "r²SCAN", "before_relaxation": {"source": "a calculated one from the Materials Project", "space_group": "Immm", "cell": {"a": 4.45, "b": 5.894, "c": 8.538}, "sites": [["Ca", "4i", 0, 0, 0.299], ["Pt", "4g", 0, 0.2751, 0], ["Cd", "2b", 0, 0.5, 0.5]]}}, "values": {"formation_energy_eV_per_atom": -0.894, "energy_above_hull_meV_per_atom": 0, "cohesive_energy_eV_per_atom": 4.21, "band_gap_eV": 0.0, "states_at_fermi_level_per_eV_per_atom": 0.41, "unenhanced_sommerfeld_coefficient_mJ_per_K2_per_mol_of_atoms": 0.96, "density_g_per_cm3": 8.69, "volume_Å3_per_atom": 22.27, "magnetic_order": "none", "formation_energy_with_spin_orbit_eV_per_atom": -0.861, "band_gap_with_spin_orbit_eV": 0.0, "states_at_fermi_level_with_spin_orbit_per_eV_per_atom": 0.4, "dimensions_of_bonding": 3, "is_polar": false, "nearest_neighbours_Å": {"Pt–Pt": 2.65, "Pt–Cd": 2.75, "Ca–Pt": 3.01}, "neighbours": {"Ca": "6 Pt (2 at 3.01 and 4 at 3.10 Å), 4 Cd (2 at 3.38 and 2 at 3.40 Å) and 1 Ca at 3.43 Å", "Pt": "2 Pt at 2.65 and 3.23 Å, 2 Cd at 2.75 Å and 6 Ca (2 at 3.01 and 4 at 3.10 Å)", "Cd": "4 Pt at 2.75 Å and 8 Ca (4 at 3.38 and 4 at 3.40 Å) [distorted icosahedron]"}, "lowest_mixture_of_other_formulas": [{"formula": "Ca3Pt3Cd", "space_group": "Cmcm", "share_of_atoms": 0.7, "formation_energy_eV_per_atom": -0.902, "structure_is_from": "Alexandria"}, {"formula": "CaPtCd", "space_group": "Pnma", "share_of_atoms": 0.3, "formation_energy_eV_per_atom": -0.793, "structure_is_from": "the Materials Project"}], "energy_above_that_mixture_meV_per_atom": -25}, "notes_on_the_results": {"notes": ["The relaxed crystal is itself among the listed phases, one from the Materials Project, and the Materials Project or the COD lists a sample in its space group.", "No lower state came from starting with parallel spins."]}, "run_times": {"relaxation_and_ground_state": ["Our DFT code, r²SCAN single point, 5 runs (5 atoms): from 7 s (256 k-points, light settings) to 15 s (864 k-points) on 4 vCPUs, summing to 52 s.", "Our DFT code, r²SCAN relaxation (5 atoms, 432 k-points, 5 steps): 16 s on 4 vCPUs (AMD EPYC).", "Our DFT code, r²SCAN single point with band energies (5 atoms, 576 k-points, bands at 322 k-points): 11 s on 16 vCPUs (AMD EPYC).", "Our DFT code, r²SCAN single point with density of states (5 atoms, 256 k-points, 2,048-point k-mesh for the density of states): 17 s on 4 vCPUs (AMD EPYC).", "Our DFT code, r²SCAN+SOC single point with density of states (5 atoms, 256 k-points, 2,048-point k-mesh for the density of states): 21 s on 16 vCPUs (AMD EPYC).", "Together these used 14 vCPU-minutes."]}}